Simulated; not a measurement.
{"formula": "WMo2Se2S4", "space_group": "P3m1", "property": "refractive index and optical absorption", "method": {"name": "r²SCAN+rVV10 by independent particles, moved to HSE06's gap, without excitons, local fields, phonons or spin–orbit coupling", "program": "dft", "known_error": "In our tests on 54 crystals with direct gaps over 1.2 eV, it missed the refractive index measured below the gap by 3% on average, while Abbe numbers were about a quarter too high, and absorption near the edge was often only half the measured."}, "notes": ["Local fields would lower the index and the absorption most for light polarised perpendicular to its layers. In our tests on four layered semiconductors, that index less the one within the layers was 0.2 to 0.6 too high, so a large birefringence may be half the real one, and a small one many times too small or of the wrong sign. If p, d or f levels of W form a band edge, spin–orbit coupling mixes them, which can brighten a weak or forbidden transition, though not one that parity forbids, and can shrink the spread between polarisations.", "The onsets share the error of HSE06's gap. In our tests on 150 semiconductors to which it gave 1 to 4 eV, HSE06 missed the measured gap by 0.3 eV on average, and was up to about 1 eV too narrow in ionic ones."], "caution": "Some of these results are doubtful; see the notes after them.", "structure": {"cell": {"a": 3.212, "c": 19.619}, "sites": [["W", "1a", 0, 0, 0], ["Mo", "1a", 0, 0, 0.3461], ["Mo", "1b", "1/3", "2/3", 0.6725], ["Se", "1a", 0, 0, 0.5864], ["Se", "1a", 0, 0, 0.7587], ["S", "1b", "1/3", "2/3", 0.0789], ["S", "1b", "1/3", "2/3", 0.2674], ["S", "1b", "1/3", "2/3", 0.4248], ["S", "1b", "1/3", "2/3", 0.921]], "relaxed_in": "r²SCAN+rVV10", "starting_structure": "a calculated one from the Alexandria database"}, "values": {"refractive_index_at_long_wavelengths": 3.41, "electronic_permittivity": 11.8, "refractive_index_at_589_nm": 4.3, "refractive_index_at_589_nm_by_polarisation": {"across c": 4.88, "along c": 3.15}, "birefringence_at_long_wavelengths": 0.777, "birefringence_at_589_nm": 1.731, "abbe_number": null, "onset_of_direct_absorption_at_1_per_μm_eV": 1.93, "onset_above_band_gap_eV": 0.79, "onset_of_direct_absorption_at_10_per_μm_eV": 2.18, "direct_absorption_at_589_nm_per_μm": 7.1, "efficiency_of_an_ideal_solar_cell_0.5_μm_thick_by_direct_absorption_percent": 13.4}, "ground_state": {"method": "r²SCAN+rVV10", "program": "dft", "energy_above_hull_meV_per_atom": 20, "magnetic_order": "none"}, "notes_on_the_results": {"notes": ["Every transition is moved up by 0.27 eV, which makes the least direct gap 1.21 eV, as in HSE06. The band gap in HSE06 is 1.15 eV, and without phonons nothing is absorbed between the two.", "The transition across r²SCAN+rVV10's least direct gap, at H, is forbidden or nearly so: its Kane energy 2|p|²/m is under 0.01 eV. The first transition at that point whose mean Kane energy is 1 eV or more lies 0.74 eV higher.", "Direct absorption that is under 1 per μm, but can still matter in a thick piece, begins at the least direct gap of 1.21 eV.", "Some polarisation reaches 1 per μm at 1.92 eV, and at 2.52 eV all of them do, a spread of 0.60 eV. By axis, it is first reached at 1.92 eV across c and 2.52 eV along c.", "Up to 8 eV, the mean ε₂, smoothed, has peaks of 17 at 3.1 eV and 13 at 5.3 eV.", "Light of 589 nm lies above the direct gap, so the index there is the real part of a complex one, which we haven't tested and which can change fast with the wavelength. The mean index rises by 0.3979 from 656 to 486 nm, for an Abbe number of 8.3, which doesn't count, since the crystal absorbs at or near those wavelengths.", "The mean indices, the absorption, its onsets and the efficiency are from n and k averaged over the three principal polarisations, whose permittivities are the eigenvalues of the complex tensor. The electronic permittivity is the mean of those eigenvalues in the static limit, and so needn't be the mean index squared. At 589 nm the three polarisations have indices of 3.15, 4.88 and 4.88, and coefficients 4πk/λ of 0.09, 11 and 11 per μm. Where the polarisations differ much, a real film or powder can be far from their mean, depending on its grains' size and orientation.", "Sunlight (AM1.5G) offers 42.7 mA/cm² above the band gap of 1.15 eV, of which a film 500 nm thick on a mirror, with no reflection at its front, absorbs 17.5 by direct transitions. With only the radiative loss of a perfect absorber with that gap, a film's efficiency would be 13.4%.", "Spin–orbit coupling, which is left out, narrows the least direct gap by 0.13 eV, and may move the onsets by as much.", "The remaining notes are on the crystal's structure and ground state.", "At its size, the gap in r²SCAN+rVV10 is typically 20 to 40% too narrow, by our tests, and can be under half the real one."]}, "run_times": {"this_property": ["HSE06 single point with band energies (9 atoms, 144 k-points, bands at 4 k-points): 56 s on 16 vCPUs (AMD EPYC).", "HSE06 single point (9 atoms, 144 k-points): 42 s on 16 vCPUs (AMD EPYC).", "r²SCAN+rVV10 single point with independent-particle optics, 2 runs (9 atoms, 225 k-points): 31 s (1 k-point for the optics, 29 empty bands) and 2.6 min (50 empty bands) on 4 vCPUs (AMD EPYC).", "Together these used 39 vCPU-minutes."]}}